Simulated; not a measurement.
{"formula": "CoAl3", "space_group": "P6_3/mmc", "property": "electric field gradients and quadrupole couplings", "method": {"name": "r²SCAN", "program": "dft", "known_error": "In our tests on 74 crystals, 83 quadrupole couplings of various elements lay typically 10% from the measured ones, and within 25% four times in five, though small ones can be far off."}, "notes": ["The gradients are for atoms at rest. Vzz is the tensor's principal value of largest size. A coupling is the size of eQVzz/h, for the isotope's tabulated quadrupole moment Q (Stone, IAEA, INDC(NDS)-0833, 2021). A site's number counts its element's sites in the structure's order."], "caution": "Some of these results are doubtful; see the notes after them.", "structure": {"cell": {"a": 4.116, "c": 7.499}, "sites": [["Co", "2c", "1/3", "2/3", 0.25], ["Al", "2b", 0, 0, 0.25], ["Al", "4f", "1/3", "2/3", 0.5772]], "relaxed_in": "r²SCAN", "starting_structure": "a calculated one from the Alexandria database"}, "values": {"sites": {"Co": {"Vzz_1e21_V_per_m2": 3.11, "asymmetry": 0.0, "isotope": "59Co", "quadrupole_coupling_size_MHz": 31.6, "highest_NQR_line_MHz": 6.78}, "Al1": {"Vzz_1e21_V_per_m2": 5.46, "asymmetry": 0.0, "Vzz_axis": "along c", "isotope": "27Al", "quadrupole_coupling_size_MHz": 19.4, "highest_NQR_line_MHz": 5.81}, "Al2": {"Vzz_1e21_V_per_m2": -1.08, "asymmetry": 0.0, "Vzz_axis": "along c (along its bonds to Al and Co)", "isotope": "27Al", "quadrupole_coupling_size_MHz": 3.82, "highest_NQR_line_MHz": 1.15}}}, "ground_state": {"method": "r²SCAN", "program": "dft", "energy_above_hull_meV_per_atom": 0, "magnetic_order": "none"}, "notes_on_the_results": {"notes": ["By Löwdin's projections, Al1's p orbital along the axis of Vzz holds 0.55 electrons, and the two across it 0.81 each on average; Al2's p orbital along the axis of Vzz holds 0.79 electrons, and the two across it 0.75 each on average. These counts move charge from anions to cations, so they compare only between sites with like neighbours, and to about 0.03 electron. In our tests such counts followed large changes of a gradient, but not always those of about 10%.", "At Co, a coarser mesh of k-points may change the gradient by up to a quarter, or by 0.04 × 10²¹ V/m² where it is small."]}, "run_times": {"this_property": ["r²SCAN single point with electric field gradients (8 atoms, 4,400 k-points): 8 s on 16 vCPUs (AMD EPYC).", "r²SCAN single point with electric field gradients (8 atoms, 2,304 k-points): 11 s on 4 vCPUs (AMD EPYC).", "r²SCAN single point (8 atoms, 1,008 k-points): 8 s on 4 vCPUs (AMD EPYC).", "Together these used 3.4 vCPU-minutes."]}}